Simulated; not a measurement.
{"formula": "InAl3As4", "space_group": "P-43m", "property": "a dopant's or impurity's charge states, levels and formation energy", "of": {"defect": "Ca on Al's site"}, "series": ["Guests on Al's site in InAl3As4 (P-43m)", "Ca on Al's site in different crystals"], "results": {"r²SCAN": {"method": {"name": "r²SCAN supercell at one k-point, searched from several starting structures in PBEsol, corrected for its size, and set against HSE06's band edges, with the energies of the states that are stable or nearly so from a larger supercell of 96 atoms", "program": "VASP 6.6.1 for the supercells and the alignment of the band edges, and our DFT code for the host's permittivities, gap in HSE06 and competing phases, with our own scripts for the search, the relaxations and the size correction", "known_error": "As it's run here, 23 levels of single acceptors were 0.20 eV from measured ones on average, or 48% of their mean depth, and mostly too deep. It gave no value for 1 more, which may be the harder ones. The tests of the method as it's run here weren't blind: the calculation, and our rules for which values count, were refined after results on those cases had been seen, though nothing was fitted to them. With earlier builds and no larger supercell, a blind test missed our pass mark on 15 acceptors, whose depths were 0.20 eV from measured ones on average (75% of the mean depth), and mostly too large. Localised holes have come out as much as 0.8 eV too deep, which for Zn in Ga₂O₃ was 108% of the measured depth. Formation energies were checked only for 8 interstitial 3d metals in Si, and were 0.43 eV (16%) from measured ones on average, and mostly too low.", "formation_energies": "They are VASP's, all lowered by 0.02 eV, which is our DFT code's difference from it on single points at a charge of −1, each with its own elements. That is because VASP's PAW files here are lighter."}, "values": {"host_band_gap_in_HSE06_eV": 2.15, "stable_charges": [0, -1], "further_charges_may_be_stable": true, "transition_levels": [{"charges": "0/-1", "rests_on": "the carrier's orbital in the distorted cell without it, which avoids self-interaction", "above_valence_band_eV": 0.38, "below_conduction_band_eV": 1.77, "kind": "hole localised at the defect"}], "formation_energy_with_fermi_level_at_valence_band_top_eV": {"+1": 2.74, "0": 2.15, "-1": 2.53}, "formation_energy_with_fermi_level_in_mid_gap_eV": 1.45, "growth_for_these_energies": {"favours_the_defect": "most", "chemical_potentials_from_elements_at_0_K_eV": {"Ca": -2.56, "Al": -1.21}, "in_equilibrium_with": ["the phases into which the crystal would decompose, in its place", "solid AlAs from the Materials Project", "solid CaAs₃ from the Materials Project", "solid Ca₃Al₂As₄ from the Materials Project"]}, "unpaired_electrons": {"0": 1, "-1": 0}}, "bader_charges": {"method": "Bader's partition of r²SCAN's density in our DFT code, on VASP's structures and spins, in units of e. They are usually much smaller than formal charges.", "by_the_cell's_charge": {"−1": {"guest": 1.41, "atom_that_it_replaces": 2.09, "nearest_neighbours": [{"element": "As", "count": 4, "mean_charge": -1.76, "in_the_perfect_crystal": -1.78}]}}}, "second_code": {"method": "Our DFT code repeated the stable states in r²SCAN as single points on VASP's structures and spins, with its own PAW files and its own energies of the elements. It then searched each for a lower electronic state, with the spin free and the atoms held. The structures, the band edges, any change in a larger supercell and any hydrogen-like estimate are taken from the first calculation, so those aren't checked. For a localised carrier only the closed shell at its structure was repeated, since its energy is taken from that.", "levels_above_valence_band": {"(0/−1)": {"VASP_eV": 0.38, "dft_eV": 0.37, "difference_as_percent_of_the_gap": -0.5}}, "formation_energy_from_the_elements_in_mid_gap": {"VASP_eV": 0.12, "dft_eV": 0.1, "difference_as_percent": -15.3}, "search_by_charge": {"−1": "It found no state more than 0.05 eV lower."}}}, "HSE06": {"method": {"name": "HSE06 supercell at one k-point, with the atoms relaxed from where r²SCAN left them after a search in PBEsol, and corrected for its size, with r²SCAN's changes of energy in a larger supercell of 96 atoms", "program": "Our DFT code, after the semilocal runs in VASP 6.6.1, with our own scripts for the search, the relaxations and the size correction", "known_error": "As it's run here, 22 levels of single acceptors were 0.12 eV from measured ones on average, or 29% of their mean depth. It gave no value for 2 more, which may be the harder ones. The tests of the method as it's run here weren't blind: the calculation, and our rules for which values count, were refined after results on those cases had been seen, though nothing was fitted to them. It usually binds a localised hole less deeply than the study in r²SCAN does."}, "values": {"host_band_gap_eV": 2.15, "stable_charges": [0, -1], "further_charges_may_be_stable": true, "transition_levels": [{"charges": "0/-1", "above_valence_band_eV": 0.22, "below_conduction_band_eV": 1.93}]}}, "DD-RSH-CAM": {"method": {"name": "DD-RSH-CAM supercell at one k-point, with the atoms relaxed from where r²SCAN left them after a search in PBEsol, and corrected for its size, with r²SCAN's changes of energy in a larger supercell of 96 atoms", "program": "Our DFT code, after the semilocal runs in VASP 6.6.1, with our own scripts for the search, the relaxations and the size correction", "known_error": "As it's run here, 20 levels of single acceptors were 0.53 eV from measured ones on average, or 122% of their mean depth, and mostly too deep. We count that as a miss. It gave no value for 4 more, which may be the harder ones. The tests of the method as it's run here weren't blind: the calculation, and our rules for which values count, were refined after results on those cases had been seen, though nothing was fitted to them. Localised holes have come out over 1 eV too deep, which for Li in MgO is over 150% of the measured depth."}, "values": {"host_band_gap_eV": 2.26, "stable_charges": [0, -1], "further_charges_may_be_stable": true, "transition_levels": [{"charges": "0/-1", "above_valence_band_eV": 0.31, "below_conduction_band_eV": 1.94}]}}}, "formation_energy_from_the_elements_in_mid_gap": {"about": "The guest comes from its element at 0 K, and any atom that it replaces returns to its own, so no compound limits their chemical potentials. The Fermi level is in the middle of HSE06's gap, and each method has its own lowest charge there. The elements have r²SCAN's structures and magnetic orders in each method, but for weak moments and moves worth under 0.05 eV, and any change that r²SCAN found in a larger supercell is added in each. Unless it's noted otherwise, the r²SCAN and rev-vdW-DF2 values are VASP's, shifted by our DFT code's difference from it on single points in r²SCAN. The HSE06 value comes from the same code and supercells as its levels, with no dispersion forces. The rev-vdW-DF2 value comes from single points in VASP on r²SCAN's structures and spins, at each charge within 0.5 eV of the lowest in r²SCAN. HSE06's and rev-vdW-DF2's formation energies haven't been checked against measurements.", "r²SCAN": {"program": "VASP, shifted towards our DFT code", "charge": -1, "energy_eV": 0.1}, "HSE06": {"program": "our DFT code", "charge": -1, "energy_eV": 0.28, "by_charge_with_fermi_level_at_valence_band_top_eV": {"0": 1.14, "−1": 1.36}}, "rev-vdW-DF2": {"program": "VASP, shifted towards our DFT code", "charge": -1, "energy_eV": 0.28}, "agreement": {"on_the_sign": "too near zero to tell", "spread_eV": 0.18, "spread_as_percent_of_the_mean_size": 82}}, "explaining_quantities": {"about": "These are for the first supercell, and the charges that came out stable, except those whose energy is only an estimate. Each functional relaxes from the last one's structure, and stops once it's predicted to gain under 8 meV more (16 in r²SCAN, after its first step), so distances may be a few hundredths of an Å off its own minimum, or still the last one's. One k-point can split bonds that should be equal, by as much as 6% for a soft centre in a narrow gap, and so a splitting of that size doesn't show a real distortion. A guest's move off its site may be false too. Orbitals are Kohn–Sham ones at the supercell's one k-point, which misses the band edges, and count from that functional's own valence-band top with no correction for the cell's charge, so they aren't transition levels. The nearest atoms needn't all be bonded.", "host_band_edges_on_r²SCAN's_structure_with_the_mean_potentials_aligned": {"r²SCAN": {"valence_band_top_eV": 0.0, "conduction_band_bottom_eV": 1.87}, "HSE06": {"valence_band_top_eV": -0.21, "conduction_band_bottom_eV": 1.94}}, "host_static_permittivity_in_r²SCAN_principal_values": [11.2, 11.2, 11.2], "r²SCAN": {"moments_and_shares": "within VASP's atomic spheres", "nearest_atoms_of_the_replaced_atom_Å": {"As": [2.47, 2.47, 2.47, 2.47]}, "by_charge": {"0": {"nearest_atoms_Å": {"As": [2.76, 2.77, 2.79, 2.82]}, "guest_off_its_site_Å": 0.34, "largest_move_of_a_host_atom_Å": 0.68, "percent_of_the_trapped_carrier_on_the_guest": 8}, "-1": {"nearest_atoms_Å": {"As": [2.77, 2.77, 2.77, 2.77]}, "guest_off_its_site_Å": 0.04, "largest_move_of_a_host_atom_Å": 0.32, "the_cell's_moment_μB": 0, "highest_filled_orbital": {"eV": -0.1, "percent_on_the_guest": 8}, "lowest_empty_orbital": {"eV": 2.26, "percent_on_the_guest": 2}}}}, "HSE06": {"moments_and_shares": "Hirshfeld's and Voronoi's, in our DFT code", "nearest_atoms_of_the_replaced_atom_Å": {"As": [2.47, 2.47, 2.47, 2.47]}, "by_charge": {"0": {"nearest_atoms_Å": {"As": [2.77, 2.78, 2.8, 2.86]}, "guest_off_its_site_Å": 0.33, "largest_move_of_a_host_atom_Å": 0.71, "the_cell's_moment_μB": 1, "moment_on_the_guest_μB": 0.08, "highest_filled_orbital": {"eV": -0.24, "percent_on_the_guest": 6}, "lowest_empty_orbital": {"eV": 0.45, "percent_on_the_guest": 8}}, "-1": {"nearest_atoms_Å": {"As": [2.75, 2.75, 2.76, 2.76]}, "guest_off_its_site_Å": 0.03, "largest_move_of_a_host_atom_Å": 0.3, "the_cell's_moment_μB": 0, "highest_filled_orbital": {"eV": -0.19, "percent_on_the_guest": 7}, "lowest_empty_orbital": {"eV": 2.56, "percent_on_the_guest": 2}}}}, "DD-RSH-CAM": {"moments_and_shares": "Hirshfeld's and Voronoi's, in our DFT code", "nearest_atoms_of_the_replaced_atom_Å": {"As": [2.47, 2.47, 2.47, 2.47]}, "by_charge": {"0": {"nearest_atoms_Å": {"As": [2.77, 2.78, 2.8, 2.86]}, "guest_off_its_site_Å": 0.34, "largest_move_of_a_host_atom_Å": 0.72, "the_cell's_moment_μB": 1, "moment_on_the_guest_μB": 0.08, "highest_filled_orbital": {"eV": -0.22, "percent_on_the_guest": 6}, "lowest_empty_orbital": {"eV": 0.59, "percent_on_the_guest": 8}}, "-1": {"nearest_atoms_Å": {"As": [2.76, 2.76, 2.76, 2.76]}, "guest_off_its_site_Å": 0.04, "largest_move_of_a_host_atom_Å": 0.31, "the_cell's_moment_μB": 0, "highest_filled_orbital": {"eV": -0.17, "percent_on_the_guest": 7}, "lowest_empty_orbital": {"eV": 2.66, "percent_on_the_guest": 2}}}}}, "structure": {"host": {"relaxed_in": "r²SCAN", "relaxed_by": "our DFT code", "cell": {"a": 5.781}, "sites": [["In", "1a", 0, 0, 0], ["Al", "3c", 0, 0.5, 0.5], ["As", "4e", 0.2605, 0.2605, 0.2605]], "starting_structure": "an ordered model of a disordered alloy, made by putting other elements into a structure from the Materials Project or the Crystallography Open Database and relaxing it with the learned potential PET-OMat"}, "defect_in_r²SCAN": {"supercell_vectors_Å": [[-5.781, -5.781, 5.781], [-5.781, 5.781, 5.781], [-5.781, 0.0, -11.561]], "the_16_nearest_atoms_from_the_guest_by_charge_Å": {"0": [["As", 1.81, 1.24, 1.68], ["As", 1.78, -1.72, -1.25], ["As", -1.49, -1.7, 1.64], ["As", -1.79, 1.53, -1.56], ["In", 0.22, 2.73, -2.76], ["Al", -2.89, 2.78, 0.25], ["Al", -2.89, -0.28, -2.79], ["In", 0.2, 2.65, 3.1], ["Al", 3.1, -0.3, -2.68], ["Al", 3.11, 2.68, 0.25], ["In", 0.18, -3.15, -2.68], ["Al", -2.77, -0.29, 3.11], ["Al", -2.78, -3.17, 0.25], ["Al", 3.07, -0.22, 3.12], ["In", 0.13, -3.13, 3.07], ["Al", 3.08, -3.17, 0.17]], "-1": [["As", 1.75, 1.5, 1.53], ["As", -1.72, 1.51, -1.56], ["As", -1.69, -1.6, 1.51], ["As", 1.7, -1.58, -1.51], ["In", 0.04, 2.87, 2.88], ["In", -0.01, 2.87, -2.91], ["Al", -2.94, -0.09, 2.9], ["In", 0.0, -2.96, 2.89], ["Al", -2.95, 2.91, -0.04], ["In", 0.03, -2.96, -2.91], ["Al", 2.96, -0.09, -2.91], ["Al", 2.97, 2.91, 0.02], ["Al", -2.95, -0.02, -2.94], ["Al", 2.97, -0.01, 2.93], ["Al", -2.96, -2.99, 0.03], ["Al", 2.98, -2.99, -0.05]]}}}, "notes": {"on all the methods": ["Charges from +3 to −1 were calculated, in a supercell of 48 atoms whose images lie 10.0 Å apart. There, at one mean-value k-point, away from Γ, VASP relaxed 41 defect structures with PBEsol, and then, with r²SCAN, the best at each charge that the defect held. A relaxation stops, often at its first step in the second functional, once it is predicted to gain under 4 meV more in the first or 8 meV in the second (16 after its first step), and that gain is counted. One that runs out of steps may have up to 50 meV left. The size correction (after Kumagai and Oba) uses a static permittivity of 11.2. Of the structures in PBEsol, 16 began from random distortions, at charges of 0 and −1. Where PBEsol left other forms near the best there, the lowest few were relaxed in r²SCAN too. Last, two in PBEsol began from the best structure of a nearby charge. That stage found no clearly lower state that is counted.", "Only the nearest neighbours are listed, so longer bonds may be left out.", "Every value leaves out spin–orbit coupling, which in r²SCAN narrows the host's gap by 0.10 eV (5%).", "The host was relaxed with its symmetry kept. On a coarser k-mesh that both codes took, VASP's gap with the supercell's PAW files differs from our DFT code's in HSE06 by +0.001 eV (+0.0%), and in DD-RSH-CAM by +0.015 eV (+0.7%).", "DD-RSH-CAM's share of exact exchange comes from the electronic permittivity in r²SCAN, and wasn't made self-consistent. Fitted to the screening in the random-phase approximation on r²SCAN's bands, its inverse range is 1.19 Å⁻¹.", "The search can still miss a lower structure. In 91 settled defects of a random sample, twelve further random starting structures at each charge that they held lowered the least energy at some Fermi level by over 0.1 eV in 11, in r²SCAN's first supercell. The median of those falls was 0.4 eV (17% of the gap), and the largest 1.9 eV. Counting unstable charges too, 27 of 424 states fell by over 0.1 eV. This record's values include no such further random structures.", "To scale any error here, 0.1 eV is 4.6% of this crystal's gap in HSE06. The tests and other runs of ours that the methods' notes cite mostly used earlier builds of the programs."], "on r²SCAN": ["Aligned by the mean electrostatic potential, HSE06's valence-band top lies 0.21 eV below r²SCAN's, and its conduction-band bottom 0.07 eV above r²SCAN's, whose gap is 1.87 eV with the supercell's settings. Unless it is said below, a deep level stays put while those edges move, so its depth changes by that edge's shift.", "With r²SCAN, VASP also relaxed the states that are stable or nearly so in a larger supercell, of 96 atoms whose images lie 14.2 Å apart, and corrected them likewise. That changed their energies by +0.02 eV at 0 with the hole trapped and +0.06 eV at −1. One more state was run in that cell, but at a charge of 0 in a form that isn't r²SCAN's stable one, a carrier that was held in the first cell didn't stay localised there by our test, which can be too strict, so its energy is less sure. The results include those changes, while the structures are the first cell's. Any other charge takes the change of the nearest one that was repeated without a trapped carrier. Counting from the valence-band top, the first cell alone gave (0/−1) at 0.35 eV.", "At the level (0/−1) the hole is localised on a single As (one with 2 Al, 1 Ca and 1 In neighbours). Its energy is taken from the orbital that it empties, in the distorted cell with that orbital filled, since r²SCAN would spread it out, and moves with the valence-band top from r²SCAN to HSE06. It isn't known whether the defect can turn positive, since no starting structure put a second hole into the first one's distortion.", "At a charge of −1, it has 4 As at 2.77 Å, where Al had 4 As at 2.47 Å. At a charge of 0 the defect has the localised hole. 48% of its orbital is on one As, with 8% on another As and 8% on one Ca nearby. The first As's 2 bonds to Al, of 2.40 Å, lengthen by 0.05 Å, its bond to In, of 2.57 Å, lengthens by 0.06 Å, and its bond to Ca, of 2.77 Å, lengthens by 0.05 Å. The As moves 0.27 Å relative to those neighbours.", "These energies put the crystal 11 meV per atom above its competing phases of other formulas, which is within the functional's error, so it is taken as level with them, which narrows the chemical potentials' range or fixes them.", "The following capture's numbers are only for information, and aren't settled, since the carrier is loosely trapped, and in an earlier test in GaN such a one's emission came out 0.8 eV too low, or 23% of its gap. At a charge of 0 the defect can capture an electron from the conduction-band bottom, which frees 1.77 eV. The atoms then move, by 4.5 amu^½ Å in mass-weighted distance, and give 0.30 eV to phonons, so the emission peaks at 1.47 eV. That relaxation includes its change of +0.06 eV from the first supercell to the larger one in r²SCAN. By the forces that set off that motion, the phonons' mean energy is 25 meV, and so the Huang–Rhys factor is 12. That makes the band 0.20 eV wide at half its height in the cold, and 0.30 eV at 300 K. The two states' parabolas cross 1.8 eV up, which is the classical barrier to capture without light. Any error in HSE06's gap passes into these energies.", "These numbers aren't settled, and are only for information. With the Fermi level at the valence-band top, the formation energy came out at 4.37 eV at a charge of +3.", "With the Fermi level at the valence-band top, the formation energy is 3.16 eV at a charge of +2. By these runs that charge is never stable, and in a larger cell the defect may not keep it.", "The supercell's shape and volume were held, and the strain around this Ca reaches its images, so the formation energies may be too high or too low.", "At a charge of +1, where it isn't stable, the last carriers may be the band's own, which only so small a cell holds near the defect. In GaN, two holes that spread as far over their neighbours as this one still came out about 0.2 eV too deep, or 6% of its gap, in the larger supercell.", "The chemical potentials rest on energies at 0 K in r²SCAN, by our DFT code, of the elements, the host and any competing phases, each relaxed within its symmetry and searched for lower magnetic states in small cells. Those phases were picked from lists of known and predicted crystals by earlier calculations and learned potentials' estimates, so one may have been missed. Unmeasured cells that seem to be only the host with a little of the guest weren't counted."], "on HSE06": ["Our DFT code then relaxed the perfect cell and six of the defect's structures in HSE06, on the same lattice. The perfect cell's atoms moved by up to 0.01 Å, which gained 0.00 eV, and the defect's structures were given the same moves beforehand. The valence-band top and the gap of 2.15 eV are HSE06's by our DFT code for the crystal's own cell, whose atoms were relaxed likewise, but on a k-mesh and with its symmetry kept. That hardly changed the gap.", "At each structure's end our DFT code searched for a lower electronic state, with the net spin free. The atoms were held in that search, so it can miss a state that is lower only once they have moved. At a charge of +3 the state that counts is that search's, with opposed moments and no net spin, and lies 0.08 eV below the state with two unpaired electrons from which the search began, which is part of its gain on relaxing.", "With r²SCAN, VASP also relaxed the states that are stable or nearly so in a larger supercell, of 96 atoms whose images lie 14.2 Å apart, and corrected them likewise. That changed their energies by +0.02 eV at 0 and +0.06 eV at −1. One more state was run in that cell, but at a charge of 0 in a form that isn't r²SCAN's stable one, a carrier that was held in the first cell didn't stay localised there by our test, which can be too strict, so its energy is less sure. HSE06 wasn't run in that cell, and its energies at those charges are given the same changes. Any other charge takes the change of the nearest one that was repeated without a trapped carrier. Where its own hole is spread and not trapped, that state takes the change of the one without it.", "No positive state was found to be stable in the gap (but no starting structure put a second hole into the first one's distortion).", "Counting from the valence-band top, the study from r²SCAN's energies, in the same gap, has (0/−1) at 0.38 eV. That study's energy at a charge of 0 isn't plain r²SCAN's, whose self-interaction tends to spread a carrier. The trapped hole's energy is taken from its orbital, as calculated in the same structure without that carrier.", "At a charge of −1, it has 4 As at 2.76 Å, where Al had 4 As at 2.47 Å. At a charge of 0, with one unpaired electron and 47% of the atoms' spin on one As, it has 4 As at 2.77 to 2.86 Å, where Al had 4 As at 2.47 Å, and lies 0.3 Å off the site, and one As atom has moved 0.7 Å away from the defect's site.", "The defect's own relaxation in HSE06 gained 0.10 eV at +3, 0.01 eV at +2, 0.02 eV at +1, 0.01 eV at 0 and 0.01 eV at −1. With self-interaction taken out, the study in r²SCAN traps a hole 0.38 eV from the valence-band top, at a charge of 0. Methods can differ by half an eV or more on such a carrier, even on one structure.", "The atoms then move, by 4.7 amu^½ Å in mass-weighted distance, and give 0.32 eV to phonons, so the emission peaks at 1.60 eV. That relaxation includes its change of +0.06 eV from the first supercell to the larger one in r²SCAN. By the forces that set off that motion, the phonons' mean energy is 25 meV, and so the Huang–Rhys factor is 13. That makes the band 0.21 eV wide at half its height in the cold, and 0.32 eV at 300 K. The two states' parabolas cross 2.0 eV up, which is the classical barrier to capture without light. Any error in HSE06's gap passes into these energies. Stiff modes rule the phonons' mean energy, so the Huang–Rhys factor is a lower bound. This hybrid's light, as it's calculated here, wasn't checked against measurement. In r²SCAN a carrier at a charge of 0 didn't stay localised in the larger supercell. The hybrid wasn't run there, so the first cell's small size may be what holds its own, and this capture's numbers are less sure.", "The search can miss holes that are trapped on separate anions, and the hybrid was given a further start for them only where its notes say so, on one choice of atoms. So a state with several holes may lie lower than any here, by some tenths of an eV or more, which would move or add levels on the valence band's side."], "on DD-RSH-CAM": ["Our DFT code then relaxed the perfect cell and six of the defect's structures in DD-RSH-CAM, on the same lattice. The perfect cell's atoms hardly moved. The valence-band top and the gap of 2.26 eV are DD-RSH-CAM's by our DFT code for the crystal's own cell, whose atoms were relaxed likewise, but on a k-mesh and with its symmetry kept. That hardly changed the gap. DD-RSH-CAM's share of exact exchange falls from 100% at short range to 11% at long range, which is the inverse of the crystal's electronic permittivity, and is half way between at 0.4 Å.", "At each structure's end our DFT code searched for a lower electronic state, with the net spin free. The atoms were held in that search, so it can miss a state that is lower only once they have moved. At a charge of +3 the state that counts is that search's, with opposed moments and no net spin, and lies 0.08 eV below the state with two unpaired electrons from which the search began, which is part of its gain on relaxing.", "With r²SCAN, VASP also relaxed the states that are stable or nearly so in a larger supercell, of 96 atoms whose images lie 14.2 Å apart, and corrected them likewise. That changed their energies by +0.02 eV at 0 and +0.06 eV at −1. One more state was run in that cell, but at a charge of 0 in a form that isn't r²SCAN's stable one, a carrier that was held in the first cell didn't stay localised there by our test, which can be too strict, so its energy is less sure. DD-RSH-CAM wasn't run in that cell, and its energies at those charges are given the same changes. Any other charge takes the change of the nearest one that was repeated without a trapped carrier. Where its own hole is spread and not trapped, that state takes the change of the one without it.", "No positive state was found to be stable in the gap (but no starting structure put a second hole into the first one's distortion).", "Counting from the valence-band top, the study from r²SCAN's energies, in HSE06's gap of 2.2 eV, has (0/−1) at 0.38 eV. That puts (0/−1) 1.77 eV below HSE06's conduction-band bottom. That study's energy at a charge of 0 isn't plain r²SCAN's, whose self-interaction tends to spread a carrier. The trapped hole's energy is taken from its orbital, as calculated in the same structure without that carrier.", "At a charge of −1, it has 4 As at 2.76 Å, where Al had 4 As at 2.47 Å. At a charge of 0, with one unpaired electron and 46% of the atoms' spin on one As, it has 4 As at 2.77 to 2.86 Å, where Al had 4 As at 2.47 Å, and lies 0.3 Å off the site, and one As atom has moved 0.7 Å away from the defect's site.", "The defect's own relaxation in DD-RSH-CAM gained 0.09 eV at +3, 0.01 eV at +2, 0.01 eV at +1, 0.01 eV at 0 and 0.00 eV at −1. With self-interaction taken out, the study in r²SCAN traps a hole 0.38 eV from the valence-band top, at a charge of 0. Methods can differ by half an eV or more on such a carrier, even on one structure.", "That relaxation includes its change of +0.06 eV from the first supercell to the larger one in r²SCAN. By the forces that set off that motion, the phonons' mean energy is 25 meV, and so the Huang–Rhys factor is 13. That makes the band 0.21 eV wide at half its height in the cold, and 0.31 eV at 300 K. The two states' parabolas cross 2.1 eV up, which is the classical barrier to capture without light. Any error in DD-RSH-CAM's gap passes into these energies. Stiff modes rule the phonons' mean energy, so the Huang–Rhys factor is a lower bound. This hybrid's light, as it's calculated here, wasn't checked against measurement. In r²SCAN a carrier at a charge of 0 didn't stay localised in the larger supercell. The hybrid wasn't run there, so the first cell's small size may be what holds its own, and this capture's numbers are less sure.", "The search can miss holes that are trapped on separate anions, and the hybrid was given a further start for them only where its notes say so, on one choice of atoms. So a state with several holes may lie lower than any here, by some tenths of an eV or more, which would move or add levels on the valence band's side."]}, "run_times": ["HSE06 single point, with a search for lower states, in our DFT code, 2 runs (48 atoms): 68 to 124 s each on 8 vCPUs (AMD EPYC, Intel Xeon).", "HSE06 relaxation, with a search for lower states, in our DFT code, 7 runs (48 atoms): 80 to 1,127 s each on 8 vCPUs (AMD EPYC, Intel Xeon).", "HSE06 band edges of the host in our DFT code, 2 runs (8 atoms): 7 to 12 s each on 16 vCPUs (AMD EPYC).", "HSE06 relaxation of the host's own cell in our DFT code (8 atoms): 13 s on 8 vCPUs (AMD EPYC).", "DD-RSH-CAM single point, with a search for lower states, in our DFT code, 2 runs (48 atoms): 121 to 168 s each on 8 vCPUs (AMD EPYC, Intel Xeon).", "DD-RSH-CAM relaxation, with a search for lower states, in our DFT code, 7 runs (48 atoms): 56 to 1,266 s each on 8 vCPUs (AMD EPYC, Intel Xeon).", "DD-RSH-CAM band edges of the host in our DFT code, 2 runs (8 atoms): 8 to 15 s each on 16 vCPUs (AMD EPYC).", "DD-RSH-CAM relaxation of the host's own cell in our DFT code (8 atoms): 19 s on 8 vCPUs (AMD EPYC).", "HSE06 single point of a reference in our DFT code, 2 runs (1 atoms): 11 to 12 s each on 8 vCPUs (AMD EPYC).", "r²SCAN single point, with a search for lower states, in our DFT code, 3 runs (48 atoms): 37 to 110 s each on 8 vCPUs (AMD EPYC, Intel Xeon).", "r²SCAN single point of a reference in our DFT code, 2 runs (1 atoms): 2 to 5 s each on 8 vCPUs (AMD EPYC, Intel Xeon)."]}